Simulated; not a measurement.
{"formula": "GdTiO3", "space_group": "Pnma", "property": "Bader charges", "method": {"name": "r²SCAN+U (U = 1.4 eV on Ti), with Bader's analysis of the density", "program": "our DFT code", "known_error": "In our tests on over 100 crystals, our DFT code's and VASP's mean charges of an element differed by 0.01 e in the median, and by about 0.3 e at most, in perchlorates, where our DFT code's match a calculation with all the electrons."}, "notes": ["A Bader charge is not an oxidation state: in a salt it's usually smaller, and in an alloy it also counts how the atoms share the space.", "Our own script averages the atoms' charges, and gives any maximum of the density on a bond between two like atoms of a non-metal or metalloid to those atoms.", "The remaining notes are on the crystal's structure and ground state.", "In our tests on oxides, the gap in r²SCAN with a U missed measured ones by 0.5 eV on average, and was about as often too wide as too narrow.", "r²SCAN+U can choose the wrong magnetic order, or give one to a crystal that really has none."], "caution": "The crystal's structure or ground state is in some doubt; see the notes after the results.", "structure": {"cell": {"a": 5.745, "b": 7.659, "c": 5.391}, "sites": [["Gd", "4c", 0.0733, 0.25, 0.478], ["Ti", "4a", 0, 0, 0], ["O", "4c", 0.4644, 0.25, 0.6156], ["O", "8d", 0.1921, 0.5551, 0.6934]], "relaxed_in": "r²SCAN+U (U = 1.4 eV on Ti)", "starting_structure": "a calculated one from the Materials Project"}, "values": {"mean_charges_e": {"Gd": 2.13, "Ti": 2.04, "O": -1.39}, "mean_basin_volumes_Å3": {"Gd": 14.0, "Ti": 7.8, "O": 12.5}}, "ground_state": {"method": "r²SCAN+U", "program": "our DFT code", "energy_above_hull_meV_per_atom": 0, "magnetic_order": "ferrimagnetic"}, "notes_on_the_results": {"notes": ["The remaining notes are on the crystal's structure and ground state.", "The lowest calculated mixture of competing phases rests on the fitted energy of Ti, with which that metal's compounds are usually off by 0.1 eV for each of its atoms, and seldom by over 0.3. Alloys and other metal-rich compounds of Ti are left out in r²SCAN+U, and one of them might lower the mixture."]}, "run_times": {"this_property": ["Our DFT code, r²SCAN+U single point with Bader charges (20 atoms, 180 k-points, spin-polarised): 53 s on 16 vCPUs (Intel Xeon)."]}}